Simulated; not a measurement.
{"formula": "CoNi2Sb6", "space_group": "P-31m", "property": "orbital make-up of the electronic states", "method": {"name": "r²SCAN, with Löwdin's projections of the states", "program": "our DFT code", "known_error": "In our tests on 61 crystals, our DFT code and VASP agreed within 0.05 eV on a centre and 1 point on a share nine times in ten, but another choice of orbitals often changes a share by 10 to 60% of itself, and typically moves a centre by 0.1 eV, or by 0.3 for an early metal's d and 0.7 for a metal's p."}, "notes": ["Our DFT code projects the states on free atoms' orbitals, made orthogonal by Löwdin's method, and our own script averages over energy, so counts and shares are approximate.", "A shell's centre is the mean energy of the middle 80% of its filled states, over all its element's atoms, and its marks are the means around their 10% and 90% points. Its count includes its share of the bonds, so a formally empty shell has one too.", "Energies are from the Fermi level, and states are counted down to −12 eV, or −17 for Sb 5s and Sb 5p. A shell may have gaps between its marks, so its centre is a mean and needn't be a level. Weight in a distant band can pull a mark far out, and the centre too.", "Densities of states are of both spins, and are converged to about 5%, except beside narrow peaks and in dips. Those at the Fermi level are averaged over about 0.1 eV, so beside a steep edge they take in its tail.", "The rest of the states lies in shells that aren't named, such as most elements' outer s, or in no orbital, as between the atoms. Most metals' empty p shells aren't projected on, so their neighbours' counts and shares take in part of that weight.", "These states are calculated without spin–orbit coupling, which would split Sb 5p.", "The remaining notes are on the crystal's structure and ground state.", "r²SCAN puts the magnetic metals Cr, Fe and Co too low in energy beside many of their compounds, so one that has been made can seem unstable, most of all where that element is among its competing phases."], "values": {"filled_shells": {"Co 3d": {"electrons_per_atom": 8.0, "centre_eV": -1.69, "lower_mark_eV": -3.4, "upper_mark_eV": -0.8}, "Ni 3d": {"electrons_per_atom": 8.9, "centre_eV": -2.47, "lower_mark_eV": -3.8, "upper_mark_eV": -1.5}, "Sb 5s": {"electrons_per_atom": 1.7, "centre_eV": -9.32, "lower_mark_eV": -11.6, "upper_mark_eV": -4.6}, "Sb 5p": {"electrons_per_atom": 3.3, "centre_eV": -3.21, "lower_mark_eV": -7.2, "upper_mark_eV": -0.8}}, "states_at_the_fermi_level_per_eV_per_atom": 0.28, "mean_states_per_eV_per_atom_in_ranges_from_the_fermi_level": {"−1.5 to 0 eV": 0.74, "−0.3 to 0 eV": 0.4, "0 to 0.3 eV": 0.21, "0 to 1.5 eV": 0.38}, "shares_at_the_fermi_level_percent": {"Sb 5p": 66, "Ni 3d": 14, "Co 3d": 10, "Sb 5s": 5, "the rest": 5}, "states_at_the_fermi_level_per_eV_per_atom_of_its_element": {"Co 3d": 0.25, "Ni 3d": 0.17, "Sb 5s": 0.019, "Sb 5p": 0.28}}, "structure": {"cell": {"a": 6.55, "c": 5.032}, "sites": [["Co", "1a", 0, 0, 0], ["Ni", "2d", "1/3", "2/3", 0.5], ["Sb", "6k", 0.3421, 0, 0.2392]], "relaxed_in": "r²SCAN", "starting_structure": "a calculated one from the Alexandria database"}, "ground_state": {"method": "r²SCAN", "program": "our DFT code", "energy_above_hull_meV_per_atom": 59, "magnetic_order": "none"}, "notes_on_the_results": {"notes": ["Within 1.5 eV of the Fermi level the density of states, per eV and atom and averaged over about 0.1 eV, is highest (1.42) at −1.40 eV. Within 1.5 eV of the Fermi level it is lowest (0.20) at +0.20 eV."]}, "run_times": {"this_property": ["Our DFT code, r²SCAN single point with density of states (9 atoms, 252 k-points, 1,872-point k-mesh for the density of states): 25 s on 16 vCPUs (AMD EPYC)."]}}